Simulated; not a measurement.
{"formula": "Rb3MnCl6", "space_group": "P2_1/c", "property": "effective masses", "method": {"name": "r²SCAN+U+rVV10 without spin–orbit coupling or phonons, as the bare bands' conductivity masses, averaged over each edge's carriers at 300 K", "program": "The DFT code and BoltzTraP2 26.3.1"}, "notes": ["A carrier's mass is the harmonic mean over directions.", "The distance to the next band is the least at one k-point, among the states within 0.1 eV of the edge.", "A density-of-states mass is that of one band with both spins which would hold as many carriers.", "The moments are held in their order, which a real crystal may have lost at 300 K. Another order, even of nearly the same energy, can halve or double a heavy mass.", "Values are capped at 50 mₑ. A heavier mass is only rough, and the interpolation's noise can make it far too light.", "These masses can depend strongly on the U, and with the same U two codes differed by a quarter in one of our tests. Real carriers in such a crystal may hop as small polarons, which are left out.", "Coordinates of k are in the reciprocal axes of the conventional cell.", "The remaining notes are on the crystal's structure and ground state.", "In our tests on five chlorides and bromides, the gap in r²SCAN with a U was up to 1.5 eV too narrow.", "r²SCAN+U+rVV10 can choose the wrong magnetic order, or give one to a crystal that really has none."], "caution": "Some of these results are doubtful; see the notes after them.", "structure": {"cell": {"a": 7.193, "b": 8.042, "c": 12.76, "beta": 124.82}, "sites": [["Rb", "2a", 0, 0, 0], ["Rb", "4e", 0.2886, 0.0811, 0.7559], ["Mn", "2d", 0.5, 0, 0.5], ["Cl", "4e", 0.1949, 0.0327, 0.2901], ["Cl", "4e", 0.2668, 0.6519, 0.039], ["Cl", "4e", 0.3987, 0.2249, 0.06]], "relaxed_in": "r²SCAN+U+rVV10 (U = 1.7 eV on Mn)", "starting_structure": "a calculated one from the Alexandria database"}, "values": {"electron_mass_mₑ": 6.5, "electron_masses_by_direction_mₑ": {"normal to the ab plane": 3.1, "along b": 13, "along a": 16}, "electron_density_of_states_mass_mₑ": 4.2, "effective_density_of_conduction_states_at_300_K_per_cm3": 2.2e+20, "conduction_bottom_at": "Γ", "distance_to_the_next_conduction_band_of_its_spin_eV": 0.0, "distance_to_the_conduction_bottom_of_the_other_spin_eV": 2.7, "hole_mass_mₑ": 4.3, "hole_masses_by_direction_mₑ": {"along b": 2.6, "along a": 3.3, "normal to the ab plane": "over 50"}, "hole_density_of_states_mass_mₑ": 6.6, "effective_density_of_valence_states_at_300_K_per_cm3": 4.2e+20, "valence_top_at": "zone-boundary point k = (0.5, 0, −1)", "distance_to_the_next_valence_band_of_its_spin_eV": 0.0, "distance_to_the_valence_top_of_the_other_spin_eV": 0.6}, "ground_state": {"method": "r²SCAN+U+rVV10", "program": "dft", "energy_above_hull_meV_per_atom": 43, "magnetic_order": "ferromagnetic", "kind_of_order_is_decided_in_this_method": false}, "notes_on_the_results": {"notes": ["Holes, whose edge lies at the zone-boundary point k = (0.5, 0, −1): 2.59 mₑ along b, 3.26 along a and 79 normal to the ab plane, with a harmonic mean of 4.25. Their density-of-states mass, that of one band with both spins which would hold as many carriers as all their valleys do, is 6.55 mₑ. At the edge's own wavevector, the next band of its spin lies 0.01 eV lower. Among the states within 0.1 eV of the edge, that vertical distance falls to zero. The other spin's edge lies about 0.60 eV lower.", "The gap of these bands, 0.63 eV, is well under HSE06's, 1.74, but HSE06 can overstate the gaps of such compounds, so either may be the nearer.", "The remaining notes are on the crystal's structure and ground state.", "The magnetic order is undecided, since the lowest states are too close to rank with confidence. The spins lie 7.2 Å or more apart and hardly couple, so they would be paramagnetic at all but the lowest temperatures."], "on_the_method": {"known_error": "We have no test on magnets or on bands as narrow as its electrons' and holes', whose masses depend strongly on the functional and the U, and whose real carriers often hop as small polarons."}}, "run_times": {"this_property": ["r²SCAN+U+rVV10 single point with band energies, 5 runs (20 atoms, 72 k-points, spin-polarised): from 24 s (bands at 33 k-points) to 2.3 min (bands at 320 k-points) on 16 vCPUs, summing to 6.0 min.", "BoltzTraP2, band interpolation and Boltzmann transport (20 atoms, 4 bands, 481 irreducible k-points): 5 s on 4 vCPUs (AMD EPYC).", "Together these used 97 vCPU-minutes."]}}